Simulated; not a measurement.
{"subject": "A step of wet etching: the Si–Si bond of SiF₃–SiH₂PH₂, attacked in water by F⁻, with 3 further water molecules", "context": "The cluster is a free molecule that stands for one site of phosphorus-doped silicon, with no lattice to hold it. The etchant is met in ammonium fluoride and buffered HF. Clusters and etchants are crossed systematically, so this needn't be a workable etch, and one step's rate isn't a film's etch rate.", "cluster_smiles": "F[Si:1](F)(F)[SiH2:2]P", "etchant_smiles": "[F-:3]", "numbered_atoms": "1 is the centre, 2 leaves it, and 3 or an atom like it attacks. Protons on N, O, S and halogens are free to move, so the names are of the starting forms.", "total_charge": -1, "method": {"search": "A learned potential (OrbMol-v2), with a correction for the solvent that we fitted to DFT, searched at random for the complexes, intermediates and saddles, with protons passing directly or by way of the other molecules. It kept only paths on which the named etchant breaks the named bond, though a water may bind the centre too, and which leave the cluster's other bonds whole. So an attack by another of the molecules, on another bond or on a capping group may be faster. Most of that search ran on a quicker network that we taught to copy the potential, which then refined the lowest. All structures are closed shells, so no path by way of radicals, or of the solid's own electrons and holes, was searched.", "structures_and_vibrations": "B3LYP-D4 in PySCF, in a C-PCM continuum of water with SMD's radii (but at least 2 Å for metals), then converged the lowest candidates, followed each saddle downhill to both its ends by relaxations in short steps, and gave the vibrations, by differences of its forces. Its basis is def2-SVP on H to F, and def2-TZVP on heavier atoms without the main groups' f functions, with diffuse functions on N, chalcogens and halogens. Every structure, vibration and energy here is from DFT or beyond. ", "energies": "Final energies are single points by PySCF, in the def2-TZVPD basis with density fitting, in SMD's continuum of water at 25 °C, with SMD18's radii for Br and I and at least 2 Å for each metal. Elements past Kr have def2's scalar-relativistic core potentials, and there is no other relativity, no spin–orbit coupling and no counterpoise correction. The second continuum is C-PCM, with 1.2 times the van der Waals radii (1.32 Å for H, and at least 2.4 Å for metals) and no surface tensions. The values in a vacuum are on the same structures. There most ions with two or more negative charges don't bind their last electrons, which only the basis holds in. CCSD(T) is a composite estimate of its basis limit in a vacuum, with ωB97M-V's solvation energy added: Hartree–Fock in quadruple zeta, MP2's correlation extrapolated from triple and quadruple zeta (both by PySCF), and Psi4's DLPNO-CCSD(T) less its local MP2 in triple zeta, with its normal cut-offs, but for a tight one on pairs and looser ones on triples. The bases are jun-cc-pV(n+d)Z for H, B to F and Al to Cl, cc-pwCVnZ for the d block, and aug-cc-pwCVnZ less its highest diffuse shell for the heavier p block, with core potentials from Cu on. The d block's outer cores and the heavier p block's d shells are correlated, and other cores are frozen. On 14 small reactions of ours, the local approximation was 0.014 eV (0.6% of their mean size) from canonical CCSD(T) on average, and at most 0.04 eV (3%), and bound every complex a little too weakly.", "charges_and_bond_orders": "Charges, Wiberg's bond orders (both in intrinsic atomic orbitals) and frontier levels are ωB97M-V's in SMD. Atoms are numbered by their lines in that point's own structure, and angles are in degrees.", "free_energies": "A free energy adds to each method's energy the zero-point and thermal terms of a rigid rotor and harmonic oscillator, with Grimme's free-rotor entropy for soft modes, at 1 mol/L. Each state is the lowest arrangement that was found for it, with no symmetry number or entropy of conformers, so values are for one bond. Changes of conformer and of hydrogen bonds, the moves of protons away from an intermediate's centre or within the reactants' and products' complexes, and a metal's uptake of water are all taken to be fast.", "barriers_and_rates": "The barrier is the largest rise in free energy along the path, from the separate reactants, their complex, or any intermediate that is reached before that rise's top. B3LYP-D4, with estimated thermal terms, judges which minima off the path are so reached. But where such a minimum seemed deep enough to raise the barrier, and its way in lay within about 30 kJ/mol of that top, ωB97M-V at 25 °C settles it for all methods. Every method's barrier is along the path that is lowest by ωB97M-V, which needn't be its own lowest. Rates are Eyring's, with no tunnelling or recrossing. The continuum is that of pure water at 25 °C at every temperature, which is a rough stand-in for a hot or concentrated bath, and its own entropy is counted in the energy. Bringing molecules together costs a gas's entropy here, so a barrier from the separate reactants probably grows too fast with temperature, by roughly 15 kJ/mol in 100 K, and these rates give no reliable activation energy."}, "known_errors": "These calculations missed their check against measurements, in every method. On 31 measured rates of molecules in water, ωB97M-V's barriers are 13 kJ/mol (17%) off on average, which is over a hundredfold in rate. It orders 49 of 53 clearly different pairs of molecules' rates rightly, but its differences are about as far off as the measured ones are large. Against 19 etch rates of Si, Ge and their compounds, each taken as one site's barrier, it's 27 kJ/mol (30%) off, and orders only 16 of 21 clear pairs rightly, so it doesn't predict selectivities. Its 22 activation energies are 30 kJ/mol (51%) too low on average. No molecule tested an oxidation, fluoride's attack on Si, or any bond of Si or Ge but Si–O, and nothing tested HfO₂, ZrO₂, a low-k film or any III–V compound but AlN. For Si–Si and Si–H bonds, ωB97M-V's barriers are 4 kJ/mol (5%) off on average against five etch rates of silicon, in baths with no oxidant. In our own tests, three new searches in place of the one, with an earlier and less thorough way of following them up, moved 102 barriers by 4 kJ/mol (6%) on average, 13 of them by over 10, and by at most 26. Converging and vibrating the structures again in a triple-zeta basis on every atom moved 21 smaller cases' barriers by 1.2 kJ/mol (1.4%) on average, and by at most 4. The forces leave out the grid's response. Adding it, on a finer grid, moved 34 structures' free energies by 0.3 kJ/mol on average (0.4% of a typical barrier), and by at most 3.", "separate_reactants": {"about": "The zero of every level is the cluster alone at 1 mol/L, and the etchant together with its waters at 1 mol/L, each in the continuum.", "cluster": {"centre": "Si2", "centre's_charge": 1.68, "centre's_neighbours": [{"atoms": "Si2–Si5", "group": "SiH₂(P), which leaves", "length_ang": 2.33, "bond_order": 0.91, "charge": 0.33}, {"atoms": "Si2–F1", "group": "F", "length_ang": 1.605, "bond_order": 0.64, "charge": -0.58, "hydrogen_bonds_accepted": 0, "angle_from_the_leaving_atom": 113}, {"atoms": "Si2–F3", "group": "F", "length_ang": 1.604, "bond_order": 0.64, "charge": -0.58, "hydrogen_bonds_accepted": 0, "angle_from_the_leaving_atom": 113}, {"atoms": "Si2–F4", "group": "F", "length_ang": 1.605, "bond_order": 0.65, "charge": -0.57, "hydrogen_bonds_accepted": 0, "angle_from_the_leaving_atom": 116}], "highest_filled_eV": -9.61, "lowest_empty_eV": 0.805}, "etchant_with_its_waters": {"molecules": "F⁻ + 3 H₂O", "highest_filled_eV": -11.043, "imaginary_modes_counted_as_real_per_cm": ["44i"]}}, "mechanism": "associative: the centre takes a new group, and the bond breaks afterwards", "lowest_path_found": [{"point": "held point 1", "what": "No lower saddle was found for this part, in which Si2–F7 forms. In its place this is the structure relaxed with Si2–F7 held apart, from which DFT falls to the bonded side when it's let go.", "force_left_on_that_bond_eV_per_ang": 0.14, "free_energy_at_25_C_kJ_per_mol": {"ωB97M-V": 26.9, "PBE0-D3(BJ)": 30.8, "r²SCAN-D4": 25.3, "LC-ωPBE-D3(BJ)": 30.2, "CCSD(T)": 29.8, "ωB97M-V in C-PCM": 34.0}, "energy_without_thermal_terms_by_ωB97M-V_kJ_per_mol": -31.1, "centre": "Si2", "centre's_charge": 1.67, "centre's_neighbours": [{"atoms": "Si2–Si5", "group": "SiH₂(P), which leaves", "length_ang": 2.331, "bond_order": 0.91, "charge": 0.33}, {"atoms": "Si2–F1", "group": "F", "length_ang": 1.609, "bond_order": 0.64, "charge": -0.58, "hydrogen_bonds_accepted": 0, "angle_from_the_leaving_atom": 113}, {"atoms": "Si2–F3", "group": "F", "length_ang": 1.609, "bond_order": 0.64, "charge": -0.57, "hydrogen_bonds_accepted": 0, "angle_from_the_leaving_atom": 115}, {"atoms": "Si2–F4", "group": "F", "length_ang": 1.604, "bond_order": 0.65, "charge": -0.57, "hydrogen_bonds_accepted": 0, "angle_from_the_leaving_atom": 115}, {"atoms": "Si2–F7", "group": "F", "length_ang": 3.275, "bond_order": 0, "charge": -0.68, "hydrogen_bonds_accepted": 3, "angle_from_the_leaving_atom": 61}]}, {"point": "intermediate 1", "what": "an adduct", "molecules": "Si₂H₄PF₄⁻ + 3 H₂O", "free_energy_at_25_C_kJ_per_mol": {"ωB97M-V": -23.6, "PBE0-D3(BJ)": -15.1, "r²SCAN-D4": -23.9, "LC-ωPBE-D3(BJ)": -17.0, "CCSD(T)": -18.7, "ωB97M-V in C-PCM": -26.8}, "energy_without_thermal_terms_by_ωB97M-V_kJ_per_mol": -96.4, "centre": "Si2", "centre's_charge": 1.67, "centre's_neighbours": [{"atoms": "Si2–Si5", "group": "SiH₂(P), which leaves", "length_ang": 2.342, "bond_order": 0.87, "charge": 0.27}, {"atoms": "Si2–F1", "group": "F", "length_ang": 1.639, "bond_order": 0.6, "charge": -0.6, "hydrogen_bonds_accepted": 0, "angle_from_the_leaving_atom": 120}, {"atoms": "Si2–F3", "group": "F", "length_ang": 1.642, "bond_order": 0.59, "charge": -0.6, "hydrogen_bonds_accepted": 0, "angle_from_the_leaving_atom": 128}, {"atoms": "Si2–F4", "group": "F", "length_ang": 1.737, "bond_order": 0.47, "charge": -0.63, "hydrogen_bonds_accepted": 1, "angle_from_the_leaving_atom": 90}, {"atoms": "Si2–F7", "group": "F", "length_ang": 1.726, "bond_order": 0.48, "charge": -0.63, "hydrogen_bonds_accepted": 1, "angle_from_the_leaving_atom": 91}]}, {"point": "saddle 1", "what": "Between the two ends of its descents, Si2–O10 forms.", "unstable_mode_per_cm": "71i", "that_mode_mostly_changes": ["Si2–O10"], "free_energy_at_25_C_kJ_per_mol": {"ωB97M-V": -7.4, "PBE0-D3(BJ)": 3.8, "r²SCAN-D4": -6.4, "LC-ωPBE-D3(BJ)": 2.4, "CCSD(T)": 2.8, "ωB97M-V in C-PCM": -13.6}, "energy_without_thermal_terms_by_ωB97M-V_kJ_per_mol": -80.8, "centre": "Si2", "centre's_charge": 1.68, "centre's_neighbours": [{"atoms": "Si2–Si5", "group": "SiH₂(P), which leaves", "length_ang": 2.357, "bond_order": 0.85, "charge": 0.26}, {"atoms": "Si2–F1", "group": "F", "length_ang": 1.658, "bond_order": 0.56, "charge": -0.62, "hydrogen_bonds_accepted": 0, "angle_from_the_leaving_atom": 106}, {"atoms": "Si2–F3", "group": "F", "length_ang": 1.74, "bond_order": 0.46, "charge": -0.62, "hydrogen_bonds_accepted": 1, "angle_from_the_leaving_atom": 89}, {"atoms": "Si2–F4", "group": "F", "length_ang": 1.667, "bond_order": 0.56, "charge": -0.62, "hydrogen_bonds_accepted": 0, "angle_from_the_leaving_atom": 155}, {"atoms": "Si2–F7", "group": "F", "length_ang": 1.703, "bond_order": 0.5, "charge": -0.65, "hydrogen_bonds_accepted": 0, "angle_from_the_leaving_atom": 92}, {"atoms": "Si2–O10", "group": "OH₂", "length_ang": 2.522, "bond_order": 0.14, "charge": -0.77, "hydrogen_bonds_accepted": 0, "angle_from_the_leaving_atom": 78}]}, {"point": "intermediate 2", "what": "an adduct", "molecules": "Si₂H₆POF₄⁻ + 2 H₂O", "free_energy_at_25_C_kJ_per_mol": {"ωB97M-V": -8.7, "PBE0-D3(BJ)": 1.0, "r²SCAN-D4": -9.4, "LC-ωPBE-D3(BJ)": -0.9, "CCSD(T)": 3.3, "ωB97M-V in C-PCM": -14.3}, "energy_without_thermal_terms_by_ωB97M-V_kJ_per_mol": -89.7, "centre": "Si2", "centre's_charge": 1.7, "centre's_neighbours": [{"atoms": "Si2–Si5", "group": "SiH₂(P), which leaves", "length_ang": 2.391, "bond_order": 0.81, "charge": 0.21}, {"atoms": "Si2–F1", "group": "F", "length_ang": 1.71, "bond_order": 0.49, "charge": -0.65, "hydrogen_bonds_accepted": 0, "angle_from_the_leaving_atom": 90}, {"atoms": "Si2–F3", "group": "F", "length_ang": 1.695, "bond_order": 0.52, "charge": -0.64, "hydrogen_bonds_accepted": 0, "angle_from_the_leaving_atom": 174}, {"atoms": "Si2–F4", "group": "F", "length_ang": 1.693, "bond_order": 0.51, "charge": -0.64, "hydrogen_bonds_accepted": 0, "angle_from_the_leaving_atom": 93}, {"atoms": "Si2–F7", "group": "F", "length_ang": 1.737, "bond_order": 0.46, "charge": -0.62, "hydrogen_bonds_accepted": 1, "angle_from_the_leaving_atom": 93}, {"atoms": "Si2–O10", "group": "OH₂", "length_ang": 2.012, "bond_order": 0.34, "charge": -0.71, "hydrogen_bonds_accepted": 0, "angle_from_the_leaving_atom": 90}]}, {"point": "saddle 2", "what": "Between the two ends of its descents, Si2–Si5 breaks, H16 moves from O10 to O8 and H20 moves from O8 to Si5.", "unstable_mode_per_cm": "71i", "that_mode_mostly_changes": ["Si2–Si5"], "free_energy_at_25_C_kJ_per_mol": {"ωB97M-V": 44.0, "PBE0-D3(BJ)": 52.2, "r²SCAN-D4": 37.5, "LC-ωPBE-D3(BJ)": 67.9, "CCSD(T)": 54.4, "ωB97M-V in C-PCM": 40.5}, "energy_without_thermal_terms_by_ωB97M-V_kJ_per_mol": -25.8, "centre": "Si2", "centre's_charge": 2.03, "centre's_neighbours": [{"atoms": "Si2–Si5", "group": "SiH₂(P), which leaves", "length_ang": 3.486, "bond_order": 0.12, "charge": -0.2}, {"atoms": "Si2–F1", "group": "F", "length_ang": 1.65, "bond_order": 0.56, "charge": -0.61, "hydrogen_bonds_accepted": 0, "angle_from_the_leaving_atom": 74}, {"atoms": "Si2–F3", "group": "F", "length_ang": 1.651, "bond_order": 0.58, "charge": -0.61, "hydrogen_bonds_accepted": 0, "angle_from_the_leaving_atom": 79}, {"atoms": "Si2–F4", "group": "F", "length_ang": 1.625, "bond_order": 0.59, "charge": -0.61, "hydrogen_bonds_accepted": 0, "angle_from_the_leaving_atom": 174}, {"atoms": "Si2–F7", "group": "F", "length_ang": 1.65, "bond_order": 0.56, "charge": -0.62, "hydrogen_bonds_accepted": 0, "angle_from_the_leaving_atom": 86}, {"atoms": "Si2–O10", "group": "OH₂", "length_ang": 1.791, "bond_order": 0.5, "charge": -0.72, "hydrogen_bonds_accepted": 0, "angle_from_the_leaving_atom": 82}], "other_changing_bonds": [{"atoms": "O8–H16", "length_ang": 1.553, "bond_order": 0.17}, {"atoms": "O10–H16", "length_ang": 1.024, "bond_order": 0.65}]}, {"point": "the products' complex", "molecules": "SiHOF₄⁻ + SiH₅P + 2 H₂O", "free_energy_at_25_C_kJ_per_mol": {"ωB97M-V": -136.9, "PBE0-D3(BJ)": -112.3, "r²SCAN-D4": -132.6, "LC-ωPBE-D3(BJ)": -119.8, "CCSD(T)": -132.9, "ωB97M-V in C-PCM": -139.0}, "energy_without_thermal_terms_by_ωB97M-V_kJ_per_mol": -203.9, "centre": "Si2", "centre's_charge": 2.04, "centre's_neighbours": [{"atoms": "Si2–Si5", "group": "SiH₃(P), which leaves", "length_ang": 4.275, "bond_order": 0, "charge": 0.56}, {"atoms": "Si2–F1", "group": "F", "length_ang": 1.641, "bond_order": 0.59, "charge": -0.61, "hydrogen_bonds_accepted": 0}, {"atoms": "Si2–F3", "group": "F", "length_ang": 1.64, "bond_order": 0.58, "charge": -0.6, "hydrogen_bonds_accepted": 0}, {"atoms": "Si2–F4", "group": "F", "length_ang": 1.725, "bond_order": 0.48, "charge": -0.62, "hydrogen_bonds_accepted": 1}, {"atoms": "Si2–F7", "group": "F", "length_ang": 1.69, "bond_order": 0.52, "charge": -0.65, "hydrogen_bonds_accepted": 0}, {"atoms": "Si2–O10", "group": "OH", "length_ang": 1.644, "bond_order": 0.75, "charge": -0.94, "hydrogen_bonds_accepted": 0}]}], "barrier": {"at_25_C_kJ_per_mol": {"ωB97M-V": 67.5, "PBE0-D3(BJ)": 67.4, "r²SCAN-D4": 61.3, "LC-ωPBE-D3(BJ)": 84.9, "CCSD(T)": 73.1, "ωB97M-V in C-PCM": 67.3}, "range_over_the_methods_kJ_per_mol": 23.6, "that_range_as_percent_of_ωB97M-V's_barrier": 35, "by_ωB97M-V_it_runs": "from intermediate 1 to saddle 2", "its_parts_by_ωB97M-V_kJ_per_mol": {"energy_in_a_vacuum": 82.3, "the_continuum": -11.7, "zero_point_energy": -4.0, "thermal_enthalpy": -3.8, "minus_T_times_entropy": 4.8}, "the_same_rise_by_the_structures'_B3LYP-D4_kJ_per_mol": 87.7}, "rates": [{"celsius": 25, "barrier_by_ωB97M-V_kJ_per_mol": 67.5, "log10_of_the_rate_per_second_with_1_mol_per_L_of_etchant": {"ωB97M-V": 1.0, "PBE0-D3(BJ)": 1.0, "r²SCAN-D4": 2.0, "LC-ωPBE-D3(BJ)": -2.1, "CCSD(T)": 0.0, "ωB97M-V in C-PCM": 1.0}, "log10_of_the_dilute_rate_constant_from_the_separate_reactants_by_ωB97M-V_L_per_mol_s": 5.1}, {"celsius": 80, "barrier_by_ωB97M-V_kJ_per_mol": 68.3, "log10_of_the_rate_per_second_with_1_mol_per_L_of_etchant": {"ωB97M-V": 2.8, "PBE0-D3(BJ)": 2.8, "r²SCAN-D4": 3.7, "LC-ωPBE-D3(BJ)": 0.2, "CCSD(T)": 1.9, "ωB97M-V in C-PCM": 2.8}}], "no_reactants'_complex": "By ωB97M-V at 25 °C, the lowest that was found lies above both the separate reactants and a saddle or held point that leads on from it, so it's left out, and the path starts from the separate reactants.", "another_path": {"mechanism": "associative: the centre takes a new group, and the bond breaks afterwards", "points": ["held point 1", "intermediate 1", "saddle 1", "intermediate 2", {"point": "held point 2", "what": "No lower saddle was found for this part, in which Si2–Si5 breaks. In its place this is the structure relaxed with Si2–Si5 held apart, from which DFT falls to the bonded side when it's let go.", "force_left_on_that_bond_eV_per_ang": 0.03, "free_energy_at_25_C_kJ_per_mol": {"ωB97M-V": 47.5, "PBE0-D3(BJ)": 55.5, "r²SCAN-D4": 43.1, "LC-ωPBE-D3(BJ)": 72.7, "CCSD(T)": 57.1, "ωB97M-V in C-PCM": 41.6}, "energy_without_thermal_terms_by_ωB97M-V_kJ_per_mol": -26.5, "centre": "Si2", "centre's_charge": 2.06, "centre's_neighbours": [{"atoms": "Si2–Si5", "group": "SiH₂(P), which leaves", "length_ang": 3.819, "bond_order": 0.07, "charge": -0.23}, {"atoms": "Si2–F1", "group": "F", "length_ang": 1.645, "bond_order": 0.59, "charge": -0.61, "hydrogen_bonds_accepted": 0, "angle_from_the_leaving_atom": 81}, {"atoms": "Si2–F3", "group": "F", "length_ang": 1.658, "bond_order": 0.56, "charge": -0.62, "hydrogen_bonds_accepted": 0, "angle_from_the_leaving_atom": 83}, {"atoms": "Si2–F4", "group": "F", "length_ang": 1.658, "bond_order": 0.56, "charge": -0.62, "hydrogen_bonds_accepted": 0, "angle_from_the_leaving_atom": 81}, {"atoms": "Si2–F7", "group": "F", "length_ang": 1.623, "bond_order": 0.6, "charge": -0.6, "hydrogen_bonds_accepted": 0, "angle_from_the_leaving_atom": 174}, {"atoms": "Si2–O10", "group": "OH₂", "length_ang": 1.752, "bond_order": 0.54, "charge": -0.72, "hydrogen_bonds_accepted": 0, "angle_from_the_leaving_atom": 70}]}, {"point": "intermediate 3", "what": "an intermediate with the bond broken and a new group on the centre", "molecules": "SiH₂OF₄ + SiH₄P⁻ + 2 H₂O", "free_energy_at_25_C_kJ_per_mol": {"ωB97M-V": 22.6, "PBE0-D3(BJ)": 22.3, "r²SCAN-D4": 9.5, "LC-ωPBE-D3(BJ)": 40.1, "CCSD(T)": 29.9, "ωB97M-V in C-PCM": 15.6}, "energy_without_thermal_terms_by_ωB97M-V_kJ_per_mol": -40.6, "centre": "Si2", "centre's_charge": 2.08, "centre's_neighbours": [{"atoms": "Si2–Si5", "group": "SiH₂(P), which leaves", "length_ang": 5.282, "bond_order": 0, "charge": -0.18}, {"atoms": "Si2–F1", "group": "F", "length_ang": 1.675, "bond_order": 0.54, "charge": -0.64, "hydrogen_bonds_accepted": 0, "angle_from_the_leaving_atom": 100}, {"atoms": "Si2–F3", "group": "F", "length_ang": 1.629, "bond_order": 0.61, "charge": -0.6, "hydrogen_bonds_accepted": 0, "angle_from_the_leaving_atom": 79}, {"atoms": "Si2–F4", "group": "F", "length_ang": 1.629, "bond_order": 0.61, "charge": -0.6, "hydrogen_bonds_accepted": 0, "angle_from_the_leaving_atom": 161}, {"atoms": "Si2–F7", "group": "F", "length_ang": 1.674, "bond_order": 0.54, "charge": -0.64, "hydrogen_bonds_accepted": 0, "angle_from_the_leaving_atom": 78}, {"atoms": "Si2–O10", "group": "OH₂", "length_ang": 1.701, "bond_order": 0.59, "charge": -0.76, "hydrogen_bonds_accepted": 0, "angle_from_the_leaving_atom": 45}]}, {"point": "saddle 3", "what": "Between the two ends of its descents, H19 moves from O10 to O8 and H20 moves from O8 to Si5.", "unstable_mode_per_cm": "362i", "that_mode_mostly_changes": ["O8–H19", "O10–H19"], "free_energy_at_25_C_kJ_per_mol": {"ωB97M-V": 26.9, "PBE0-D3(BJ)": 28.0, "r²SCAN-D4": 14.2, "LC-ωPBE-D3(BJ)": 45.0, "CCSD(T)": 35.1, "ωB97M-V in C-PCM": 22.5}, "energy_without_thermal_terms_by_ωB97M-V_kJ_per_mol": -37.4, "centre": "Si2", "centre's_charge": 2.08, "centre's_neighbours": [{"atoms": "Si2–Si5", "group": "SiH₂(P), which leaves", "length_ang": 5.307, "bond_order": 0, "charge": -0.18}, {"atoms": "Si2–F1", "group": "F", "length_ang": 1.63, "bond_order": 0.6, "charge": -0.6, "hydrogen_bonds_accepted": 0, "angle_from_the_leaving_atom": 89}, {"atoms": "Si2–F3", "group": "F", "length_ang": 1.677, "bond_order": 0.53, "charge": -0.64, "hydrogen_bonds_accepted": 0, "angle_from_the_leaving_atom": 92}, {"atoms": "Si2–F4", "group": "F", "length_ang": 1.63, "bond_order": 0.6, "charge": -0.6, "hydrogen_bonds_accepted": 0, "angle_from_the_leaving_atom": 153}, {"atoms": "Si2–F7", "group": "F", "length_ang": 1.676, "bond_order": 0.53, "charge": -0.64, "hydrogen_bonds_accepted": 0, "angle_from_the_leaving_atom": 86}, {"atoms": "Si2–O10", "group": "OH₂", "length_ang": 1.695, "bond_order": 0.61, "charge": -0.77, "hydrogen_bonds_accepted": 0, "angle_from_the_leaving_atom": 32}], "other_changing_bonds": [{"atoms": "Si5–H20", "length_ang": 2.202, "bond_order": 0.22}, {"atoms": "O8–H19", "length_ang": 1.28, "bond_order": 0.35}, {"atoms": "O8–H20", "length_ang": 1.033, "bond_order": 0.66}, {"atoms": "O10–H19", "length_ang": 1.145, "bond_order": 0.47}]}, "the products' complex"], "barrier_at_25_C_kJ_per_mol": {"ωB97M-V": 71.1, "PBE0-D3(BJ)": 70.6, "r²SCAN-D4": 67.0, "LC-ωPBE-D3(BJ)": 89.7, "CCSD(T)": 75.8, "ωB97M-V in C-PCM": 68.4}}, "net_reaction": {"about": "That bond's reaction with the neutral reagent, between separate molecules in the continuum with no explicit water, each at 1 mol/L but for water, which is pure. Against eight measured equilibria, ωB97M-V's net reactions are 28 kJ/mol (109%) too favourable for the four in which HF replaces a borate's OH, and 6 (47%) off on average for the rest. Against the NBS tables (Wagman et al., J. Phys. Chem. Ref. Data 11, Suppl. 2, 1982), ωB97M-V in SMD hydrates a lone HF 14 kJ/mol (43%) too weakly, and a water 4 kJ/mol (16%) too strongly, which by itself makes the side with HF too high.", "smiles": "F + F[Si](F)(F)[SiH2]P >> F[Si](F)(F)F + [SiH3]P", "free_energy_at_25_C_kJ_per_mol": {"ωB97M-V": -130.0, "PBE0-D3(BJ)": -111.3, "r²SCAN-D4": -130.8, "LC-ωPBE-D3(BJ)": -114.5, "CCSD(T)": -132.4, "ωB97M-V in C-PCM": -132.8}, "energy_without_thermal_terms_by_ωB97M-V_kJ_per_mol": -120.9}, "other_saddles_or_held_points": {"about": "These are the structures' own B3LYP-D4 energies, with no thermal terms, above the separate reactants. None is on the paths above.", "list": [{"between": ["the products' complex", "an intermediate with the bond broken and a new group on the centre"], "is_a_saddle": true, "energy_kJ_per_mol": -10.4, "changing_bonds_ang": ["Si–H 2.18", "O–H 1.15", "O–H 1.27", "O–H 1.04"]}]}, "starts_in_the_search": 7325, "series": ["SiF₃ bound to a substituted Si, in which what changes is the group that leaves", "SiF₃–SiH₂PH₂ with each etchant"], "structures_ang": {"the separate cluster": ["F 1.701 1.637 0.075", "Si 0.155 1.403 0.437", "F -0.658 2.142 -0.732", "F -0.099 2.301 1.743", "Si -0.391 -0.852 0.641", "P 0.024 -1.942 -1.301", "H 0.437 -1.407 1.738", "H -1.831 -0.932 0.984", "H 1.312 -1.366 -1.476", "H -0.649 -0.984 -2.107"], "held point 1": ["F -2.467 2.458 -1.518", "Si -1.393 1.694 -0.595", "F -0.698 2.872 0.252", "F -2.298 0.906 0.468", "Si 0.069 0.371 -1.838", "P -0.447 -1.832 -1.740", "F 0.709 -0.257 0.988", "O 2.679 -1.825 0.336", "O -1.044 -1.546 2.399", "O 1.698 1.925 1.986", "H -0.136 0.801 -3.248", "H 1.461 0.682 -1.460", "H -1.131 -1.790 -0.501", "H -1.616 -1.693 -2.537", "H 1.913 -1.230 0.567", "H 1.314 1.088 1.604", "H -0.385 -1.047 1.839", "H 2.360 -2.356 -0.408", "H -1.716 -1.848 1.771", "H 1.129 2.626 1.635"], "intermediate 1": ["F -0.773 -1.738 2.408", "Si -0.622 -0.741 1.117", "F -2.080 -0.428 0.428", "F -0.456 -2.116 0.069", "Si 1.493 0.019 0.456", "P 3.105 -0.920 1.773", "F -0.829 0.637 2.137", "O -0.803 -1.184 -2.532", "O -1.429 2.833 0.350", "O -0.722 1.558 -2.050", "H 1.837 -0.361 -0.939", "H 1.660 1.490 0.588", "H 2.604 -2.247 1.664", "H 2.445 -0.651 3.004", "H -1.673 -1.449 -2.869", "H -0.718 -1.640 -1.670", "H -1.187 2.358 -0.476", "H -1.265 2.184 1.057", "H 0.177 1.813 -2.305", "H -0.763 0.585 -2.209"], "saddle 1": ["F -2.739 -1.164 -0.806", "Si -1.141 -1.336 -0.399", "F -1.267 -0.246 0.952", "F -1.278 -2.584 0.697", "Si 0.000 0.345 -1.595", "P -1.333 2.020 -2.403", "F -0.812 -2.485 -1.612", "O 2.395 0.099 1.920", "O 0.169 1.683 2.206", "O 1.251 -1.774 0.272", "H 1.011 1.065 -0.769", "H 0.733 -0.160 -2.793", "H -2.307 1.167 -2.989", "H -2.062 2.209 -1.197", "H 3.081 0.575 1.428", "H 1.663 0.754 2.040", "H -0.406 1.051 1.724", "H 0.198 2.472 1.642", "H 1.662 -1.107 0.879", "H 1.183 -2.583 0.801"], "intermediate 2": ["F 0.748 -2.742 1.272", "Si -0.402 -1.555 0.832", "F -1.457 -2.796 0.364", "F -1.064 -1.465 2.387", "Si 1.220 0.147 1.267", "P 0.301 2.230 1.523", "F -1.556 -0.418 0.205", "O 0.586 0.397 -2.536", "O -1.485 1.764 -1.398", "O 0.296 -1.754 -1.045", "H 2.248 0.349 0.200", "H 2.013 -0.164 2.498", "H -0.507 1.908 2.647", "H 1.342 2.825 2.286", "H -0.155 0.982 -2.233", "H 0.398 -0.932 -1.622", "H -1.624 0.983 -0.820", "H -1.062 2.406 -0.800", "H -0.248 -2.378 -1.554", "H 0.406 0.214 -3.470"], "saddle 2": ["F -1.020 0.870 1.563", "Si -0.861 1.885 0.272", "F -2.497 1.866 0.051", "F -0.672 3.297 1.054", "Si -1.311 -1.302 -1.066", "P -0.579 -2.995 0.391", "F -0.655 2.384 -1.287", "O 1.469 0.289 -2.011", "O 1.866 -0.335 1.841", "O 0.861 1.395 0.210", "H -2.718 -1.241 -0.493", "H -1.653 -2.233 -2.228", "H -0.563 -2.201 1.573", "H 0.824 -2.862 0.178", "H 1.389 0.837 -2.808", "H 1.208 1.082 -0.701", "H 1.391 -1.171 1.693", "H 1.725 -0.132 2.779", "H 1.213 0.736 0.905", "H 0.584 -0.169 -1.918"], "the products' complex": ["F 2.981 2.443 0.101", "Si 1.429 1.941 -0.072", "F 0.992 1.412 -1.561", "F 1.971 0.341 0.279", "Si -2.041 -0.200 -1.355", "P -0.825 -1.680 -2.571", "F 0.982 3.510 -0.510", "O -0.122 -0.234 2.794", "O 0.915 -2.057 0.996", "O 0.374 1.959 1.189", "H -3.450 -0.675 -1.373", "H -1.983 1.128 -2.012", "H 0.435 -1.265 -2.068", "H -0.980 -2.745 -1.641", "H 0.286 -2.393 0.338", "H -1.598 -0.075 0.053", "H 0.133 -0.995 2.220", "H 1.311 -1.262 0.580", "H 0.274 1.142 1.733", "H -1.085 -0.295 2.878"], "held point 2": ["F -2.416 -0.268 -2.320", "Si -1.095 -1.095 -1.793", "F -1.923 -1.518 -0.419", "F -0.164 -0.297 -2.908", "Si -0.537 2.169 0.110", "P -0.628 1.214 2.241", "F -1.177 -2.527 -2.551", "O 2.384 0.310 -1.187", "O 0.477 -1.768 1.646", "O 0.360 -1.212 -0.824", "H 1.002 2.224 0.108", "H -0.699 3.642 0.491", "H -2.026 1.271 2.477", "H -0.291 2.215 3.194", "H 2.039 1.114 -0.746", "H 3.145 0.034 -0.651", "H 0.150 -0.920 2.048", "H -0.153 -2.448 1.936", "H 0.352 -1.483 0.175", "H 1.199 -0.657 -1.028"], "intermediate 3": ["F 0.011 1.730 2.469", "Si -0.365 2.337 0.954", "F -1.926 1.915 1.148", "F 0.071 3.834 1.423", "Si -0.590 -2.143 -1.835", "P -0.875 -2.178 0.473", "F -0.684 2.892 -0.593", "O 0.994 0.678 -2.084", "O 1.846 -0.691 1.517", "O 0.775 1.268 0.281", "H -1.945 -2.633 -2.325", "H 0.148 -3.470 -1.920", "H -1.817 -3.205 0.758", "H -1.798 -1.108 0.609", "H 0.525 1.300 -2.665", "H 0.864 1.057 -0.795", "H 1.113 -1.347 1.421", "H 1.951 -0.563 2.473", "H 1.229 0.532 0.840", "H 0.473 -0.205 -2.148"], "saddle 3": ["F -2.139 2.278 0.444", "Si -0.582 2.397 0.913", "F -0.939 1.619 2.356", "F -0.148 3.741 1.727", "Si 0.450 -2.198 -1.535", "P -1.822 -1.726 -1.353", "F -0.180 3.126 -0.541", "O 1.717 0.745 -1.508", "O 0.777 -1.036 1.876", "O 0.549 1.183 0.566", "H 0.324 -3.472 -2.350", "H 0.722 -2.869 -0.184", "H -1.708 -0.631 -0.454", "H -2.281 -2.635 -0.358", "H 1.364 1.277 -2.242", "H 0.614 0.341 1.136", "H 0.765 -1.741 1.198", "H 0.006 -1.219 2.437", "H 1.096 1.042 -0.430", "H 1.415 -0.225 -1.696"]}, "run_times": ["search by a learned potential (OrbMol-v2) plus a model of solvation, 2 runs (10 to 20 atoms): 170 to 1,597 s each on 16 vCPUs (AMD EPYC, Intel Xeon).", "convergence of saddles, with the descents to their ends, by B3LYP-D4 in C-PCM water, in PySCF, 7 runs (20 atoms): 416 to 1,360 s each on 8 vCPUs (AMD EPYC, Intel Xeon).", "relaxation of the lowest candidates by B3LYP-D4 in C-PCM water, in PySCF, 6 runs (20 atoms): 31 to 387 s each on 8 vCPUs (AMD EPYC, Intel Xeon).", "vibrations by B3LYP-D4 in C-PCM water, in PySCF, 10 runs (20 atoms): 252 to 730 s each on 16 vCPUs (AMD EPYC, Intel Xeon).", "def2-TZVPD single points in PySCF, in four functionals in SMD water, and in ωB97M-V also in C-PCM and a vacuum, 17 runs (2 to 20 atoms): 11 to 696 s each on 4 vCPUs (AMD EPYC, Intel Xeon).", "search by a learned potential (OrbMol-v2) plus a model of solvation, 4 runs (2 to 10 atoms): 11 to 28 s each on 4 vCPUs (AMD EPYC, Intel Xeon).", "relaxation of the lowest candidates by B3LYP-D4 in C-PCM water, in PySCF, 5 runs (2 to 10 atoms): 12 to 149 s each on 4 vCPUs (AMD EPYC, Intel Xeon).", "vibrations by B3LYP-D4 in C-PCM water, in PySCF, 5 runs (2 to 10 atoms): 7 to 154 s each on 4 vCPUs (AMD EPYC, Intel Xeon)."]}